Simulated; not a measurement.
{"formula": "Ba2AgIn3Ge4", "space_group": "P-4m2", "property": "optical response and colour of a metal", "method": {"name": "r²SCAN", "program": "dft", "known_error": "In our tests on 21 metals, its reflectance near 633 nm missed the measured one by 4 percentage points in the median, but by 19 to 28 in copper, TiN and AuAl₂, and in an earlier test by 38 in VN."}, "notes": ["The spectrum is that of independent particles, without local fields or spin–orbit coupling. The free electrons' damping isn't calculated, but taken as 0.1 eV. The transitions between bands are smeared by 0.1 eV, and their lifetimes, which would smooth peaks and dips, are left out.", "A reflectance is a flat surface's at normal incidence, and the colour is that of its mirror reflection in daylight. They and ε are means over polarisations. The film is free-standing and has that mean ε, and the sunlight is AM1.5G. The sphere is far smaller than the wavelength, and a value for a range is a mean over photon energy. The dip is the lowest clear local minimum from 390 to 750 nm, and its place is only rough.", "The lowest plasmon is taken as the first energy at which ε₁ rises through zero with an ε₂ under 2, or under 5 if that zero is sharp. The strongest peak of energy loss can lie far higher. Over 8 eV ε₁ often grazes zero, so the plasmon can be many eV wide, and another zero could have counted. Its energy hasn't been tested against measurement."], "structure": {"cell": {"a": 4.898, "c": 10.808}, "sites": [["Ba", "2g", 0, 0.5, 0.25], ["Ag", "1a", 0, 0, 0], ["In", "1b", 0.5, 0.5, 0], ["In", "2g", 0, 0.5, 0.6243], ["Ge", "1c", 0.5, 0.5, 0.5], ["Ge", "1d", 0, 0, 0.5], ["Ge", "2g", 0, 0.5, 0.873]], "relaxed_in": "r²SCAN", "starting_structure": "a calculated one from the Alexandria database"}, "values": {"unscreened_plasma_energy_of_free_electrons_eV": 4.13, "least_unscreened_plasma_energy_over_polarisations_eV": 1.45, "polarisation_of_plasmon_and_onset": "across c", "lowest_plasmon_eV": 11.38, "interband_onset_eV": null, "reflectance_percent": {"450 nm": 54, "550 nm": 54, "633 nm": 53, "650 nm": 52}, "permittivity_at_633_nm": {"ε1": 4.4, "ε2": 23}, "dip_in_reflectance": {"wavelength_nm": 680, "reflectance_percent": 52}, "interband_ε2": {"0.5 eV": 41, "0.75 eV": 27, "1 eV": 15, "1.25 eV": 14, "1.5 eV": 20, "2 eV": 23, "3 eV": 16, "5 eV": 6.1}, "colour_CIELAB": {"L*": 78, "a*": 0, "b*": 0, "C*": 0}, "sunlight_absorbed_by_an_opaque_piece_percent": 43, "daylight_through_a_10_nm_film_percent": 21, "width_of_hyperbolic_range_eV": 0.31, "absorption_of_a_small_sphere_in_water_um2_per_um3": {"400 to 700 nm": 14, "700 to 1350 nm": 5.9}, "mean_interband_ε2_from_800_to_2500_nm": 22}, "ground_state": {"method": "r²SCAN", "program": "dft", "energy_above_hull_meV_per_atom": 64, "magnetic_order": "none"}, "notes_on_the_results": {"notes": ["The free electrons' plasma energy is 4.13 eV (5.0 across c and 1.5 along c). The plasmon is given for light polarised across c, where the crystal conducts best. That polarisation's ε₁ first rises through zero at 1.55 eV, but with an ε₂ of 17 that is too damped to count as a plasmon. The lowest zero that is sharp, or has little loss, is the plasmon at 11.38 eV.", "Up to 8 eV, the mean ε₂ of the transitions between bands has a local peak of 23 at 2.0 eV. For light polarised across c, the ε₂ of the transitions between bands is already over 1 at 0.3 eV, the lowest energy that is looked at, so no onset is given. A clear window, in which it stays under 1 just above the plasmon, is looked for only where the plasmon lies under 5 eV.", "At 633 nm, depending on the polarisation, it reflects 51% across c and 58% along c, a contrast of 7 points.", "The absorption of a small sphere of it in water has no strong, clear peak between 0.5 and 5 eV, but rises to 88 μm² per μm³ by 5 eV. The sphere's plasmon needs ε₁ near −3.5 and a small ε₂.", "From 0.75 eV to 1.06 eV the crystal is hyperbolic: ε₁ is negative for one polarisation and positive for another, and in both larger in size than ε₂. The loss matters least at 0.88 eV, where ε is −34 + 24i across c and 18 + 12i along c. Its lower end is set by the positive ε₁, and just beyond it ε is 14 + 14i along c. Its upper end is set by the negative ε₁, and just beyond it ε is −17 + 17i across c."]}, "run_times": {"this_property": ["r²SCAN single point with independent-particle optics (10 atoms, 256 k-points, 128-point k-mesh for the optics, 151 bands, k·p interpolation between the k-points): 3.5 min on 4 vCPUs (Intel Xeon)."]}}